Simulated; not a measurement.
{"material": "amorphous Al₀.₈La₀.₂O₁.₅ on 4H-SiC", "family": "amorphous insulators on GaN and silicon carbide", "design": {"channel": "4H-SiC", "host": "Al", "guest": "La", "share": 0.2, "nitrogen": 0}, "what": "one cell of amorphous Al₀.₈La₀.₂O₁.₅", "formula": "Al37La9O69", "method": "Quenched from the melt with the learned potential PET-MAD, which also gave the vibrations, and relaxed with its cell in r²SCAN (our DFT code). The gap with vibrations is from one snapshot, so its difference from the gap at rest is noisy. A gap is at Γ. It passes over one filled level for every 20 anions, and up to as many empty ones that are spread over fewer than ten atoms. Our DFT code is version 0.2.0, and VASP is version 6.6.1, in our patched build r10. PET-MAD gives forces in two ways, as the gradient of its energy and by a quicker direct prediction, which needn't agree with it. This cell was quenched with the gradient, and the glasses in the method's own check against measurements with the direct forces. The optical permittivity is from r²SCAN in VASP.", "check_against_measurements": {"summary": "Barriers for holes were compared with 18 photoemission values from three groups, mostly of simple oxides on GaN. A change of insulator within one group's values was 0.63 eV off, against 1.03 eV for predicting no change, but among the metal oxides alone it was hardly better than predicting no change. Barriers for electrons failed the same check (1.6 eV off, no better than no change), and oxynitrides, the interface's own dipole and the other properties are unchecked.", "properties": {"barrier for holes": {"bar": "missed, with an error in a change of 0.63 eV, where 0.5 was allowed and predicting no change gives 1.03", "least_change_taken_as_resolved": "0.65 eV"}}, "failed": {"barrier for electrons": "an error in a change of 1.63 eV, against a bar of 0.50 and 1.60 for predicting no change"}}, "known_limit": "Against 12 measured cases on GaN and SiC, ten of this method's conduction edges were within about 0.8 eV, as often high as low. MgO's was about 3 eV too low, and that of an oxide of Al and Ti 1.5 eV too high. So a change in the barrier for electrons between insulators was no better than predicting none.", "caveats": ["By our own rule, a cell is partly crystallised if its cations' strongest Bragg peak is over half a perfect crystal's. Glassy ones have 0.15 to 0.4 of it, and some lie between.", "The hybrid's gaps of these glasses can miss those of real films by about 2 eV either way. Silica's is 9.9 eV against a measured 8.9 (Afanas'ev and Stesmans, 2000), and MgO's barriers on GaN are 2.3 eV for holes and 0.1 for electrons, against a measured 1.2 and 2.8 (Supardan and colleagues, 2019)."], "quench_ps": 13.8, "partly_crystallised": false, "density_g_cm3": 3.753, "optical_permittivity_zz": 2.915, "gap_ev": {"r2scan": 4.487, "hse06": 5.552, "dielectric_dependent_pbe0": 7.195, "dielectric_dependent_pbe0_with_vibrations": 6.826}, "cations": {"Al": {"anions_around": 4.297, "median_bond_angstrom": 1.785}, "La": {"anions_around": 7.667, "median_bond_angstrom": 2.54}}, "largest_force_left_ev_angstrom": 0.021, "structure_from_learned_potential": {"lattice_angstrom": [[11.412, 0.0, 0.0], [0.0, 11.412, 0.0], [0.0, 0.0, 11.412]], "sites_fractional": [["O", 0.9087, 0.0087, 0.8353], ["Al", 0.1841, 0.034, 0.678], ["O", 0.6801, 0.3382, 0.6224], ["O", 0.8883, 0.5634, 0.2619], ["Al", 0.0464, 0.5877, 0.8006], ["O", 0.2599, 0.1117, 0.0527], ["La", 0.0223, 0.7993, 0.0701], ["La", 0.3749, 0.9152, 0.0551], ["Al", 0.434, 0.6391, 0.0382], ["O", 0.9783, 0.4386, 0.0683], ["O", 0.7077, 0.723, 0.2621], ["Al", 0.1918, 0.8011, 0.8552], ["O", 0.0834, 0.6058, 0.417], ["Al", 0.7774, 0.0134, 0.7497], ["O", 0.0381, 0.6343, 0.6551], ["La", 0.2363, 0.3368, 0.1275], ["Al", 0.2474, 0.6603, 0.203], ["Al", 0.9993, 0.4012, 0.9193], ["O", 0.5069, 0.3908, 0.7865], ["Al", 0.4266, 0.4793, 0.2676], ["O", 0.44, 0.6127, 0.6568], ["O", 0.1721, 0.1171, 0.8118], ["O", 0.3485, 0.3, 0.3302], ["O", 0.917, 0.5093, 0.8377], ["O", 0.5136, 0.7604, 0.9861], ["Al", 0.507, 0.9873, 0.7599], ["O", 0.0387, 0.0463, 0.6272], ["O", 0.9333, 0.4408, 0.524], ["Al", 0.0365, 0.9085, 0.3576], ["O", 0.186, 0.8856, 0.9817], ["O", 0.131, 0.4709, 0.8568], ["Al", 0.1333, 0.0717, 0.1326], ["O", 0.4668, 0.8623, 0.6736], ["O", 0.4789, 0.6177, 0.1945], ["O", 0.7037, 0.1467, 0.8274], ["O", 0.7704, 0.1652, 0.0673], ["O", 0.3874, 0.5108, 0.4258], ["Al", 0.6761, 0.2012, 0.6826], ["Al", 0.9288, 0.0993, 0.5333], ["O", 0.8079, 0.7457, 0.8191], ["O", 0.3943, 0.3094, 0.5845], ["Al", 0.3628, 0.7461, 0.6818], ["Al", 0.8435, 0.5047, 0.1158], ["O", 0.0947, 0.8402, 0.4764], ["Al", 0.8416, 0.9598, 0.27], ["Al", 0.1867, 0.7212, 0.446], ["La", 0.7364, 0.4266, 0.4237], ["O", 0.9231, 0.8205, 0.2872], ["O", 0.4782, 0.1132, 0.4427], ["O", 0.8011, 0.1243, 0.6251], ["O", 0.1114, 0.949, 0.2261], ["Al", 0.7982, 0.5993, 0.8681], ["O", 0.5164, 0.8667, 0.231], ["O", 0.0293, 0.0657, 0.0162], ["Al", 0.5914, 0.3539, 0.1581], ["Al", 0.0217, 0.1159, 0.864], ["O", 0.1803, 0.8895, 0.7308], ["O", 0.3071, 0.0609, 0.5932], ["O", 0.4199, 0.0605, 0.2315], ["O", 0.4035, 0.0337, 0.8661], ["Al", 0.297, 0.1418, 0.9042], ["Al", 0.0436, 0.5362, 0.2778], ["O", 0.3036, 0.7134, 0.0738], ["Al", 0.3219, 0.3739, 0.4666], ["Al", 0.887, 0.0687, 0.0665], ["O", 0.0936, 0.6478, 0.1824], ["O", 0.4386, 0.3842, 0.1322], ["O", 0.9182, 0.9962, 0.4134], ["O", 0.5405, 0.1156, 0.672], ["La", 0.6696, 0.7476, 0.6613], ["O", 0.7287, 0.413, 0.1385], ["La", 0.6959, 0.8251, 0.9869], ["O", 0.6162, 0.5416, 0.5528], ["Al", 0.4244, 0.1608, 0.5778], ["Al", 0.559, 0.7253, 0.2762], ["O", 0.11, 0.1988, 0.213], ["La", 0.3156, 0.4639, 0.755], ["O", 0.3331, 0.292, 0.9162], ["O", 0.8447, 0.9244, 0.1032], ["O", 0.0502, 0.3861, 0.3164], ["Al", 0.7504, 0.1754, 0.2284], ["O", 0.4147, 0.5181, 0.949], ["Al", 0.0526, 0.359, 0.4747], ["Al", 0.4799, 0.6004, 0.5075], ["O", 0.9817, 0.2587, 0.8808], ["Al", 0.9715, 0.5869, 0.5276], ["O", 0.5183, 0.7292, 0.4283], ["Al", 0.6485, 0.1528, 0.9727], ["O", 0.1862, 0.3929, 0.5333], ["O", 0.5941, 0.21, 0.232], ["O", 0.7033, 0.0257, 0.2762], ["O", 0.5789, 0.2848, 0.0017], ["Al", 0.9808, 0.2343, 0.2955], ["O", 0.7963, 0.8997, 0.6379], ["O", 0.2909, 0.6974, 0.8066], ["Al", 0.6095, 0.4579, 0.692], ["O", 0.5698, 0.4253, 0.3074], ["O", 0.2698, 0.5104, 0.2292], ["O", 0.8264, 0.274, 0.3171], ["O", 0.588, 0.0216, 0.0456], ["La", 0.3948, 0.9077, 0.4278], ["O", 0.2983, 0.7503, 0.5441], ["O", 0.8042, 0.624, 0.0215], ["Al", 0.5672, 0.0132, 0.2011], ["O", 0.2683, 0.7578, 0.3197], ["O", 0.9078, 0.1013, 0.2199], ["Al", 0.4686, 0.3721, 0.9407], ["O", 0.0039, 0.2128, 0.4543], ["O", 0.847, 0.6677, 0.4823], ["O", 0.6813, 0.5621, 0.7788], ["Al", 0.8377, 0.6965, 0.33], ["O", 0.0566, 0.7248, 0.8713], ["La", 0.9802, 0.8414, 0.6774], ["Al", 0.4549, 0.1885, 0.3119], ["O", 0.6463, 0.9313, 0.8068]]}, "structure_after_r2scan": {"lattice_angstrom": [[11.889, -0.326, 0.29], [-0.326, 11.408, -0.184], [0.29, -0.184, 10.955]], "sites_fractional": [["O", 0.882, 0.0255, 0.8547], ["Al", 0.179, 0.0479, 0.6735], ["O", 0.6793, 0.3398, 0.6105], ["O", 0.8933, 0.5684, 0.2656], ["Al", 0.0559, 0.5954, 0.7983], ["O", 0.2685, 0.1054, 0.0547], ["La", 0.0088, 0.7791, 0.0879], ["La", 0.3833, 0.9102, 0.0381], ["Al", 0.4427, 0.639, 0.038], ["O", 0.9647, 0.4414, 0.0627], ["O", 0.6986, 0.6653, 0.3246], ["Al", 0.1811, 0.835, 0.8682], ["O", 0.0765, 0.6098, 0.4154], ["Al", 0.7705, 0.0223, 0.7474], ["O", 0.0502, 0.6466, 0.6515], ["La", 0.2407, 0.3198, 0.14], ["Al", 0.2509, 0.6554, 0.2113], ["Al", 0.9967, 0.4064, 0.9084], ["O", 0.5102, 0.3867, 0.7881], ["Al", 0.4332, 0.4795, 0.2633], ["O", 0.4038, 0.6143, 0.6648], ["O", 0.1853, 0.142, 0.8052], ["O", 0.3449, 0.2703, 0.3265], ["O", 0.9241, 0.5187, 0.8313], ["O", 0.5241, 0.752, 0.9667], ["Al", 0.512, 0.9884, 0.75], ["O", 0.0297, 0.0763, 0.6535], ["O", 0.9358, 0.4387, 0.5235], ["Al", 0.0203, 0.9083, 0.3654], ["O", 0.1718, 0.899, 0.0148], ["O", 0.1304, 0.4801, 0.8492], ["Al", 0.1311, 0.0487, 0.1087], ["O", 0.4724, 0.8662, 0.6523], ["O", 0.4987, 0.6097, 0.188], ["O", 0.6941, 0.1499, 0.8176], ["O", 0.7756, 0.1621, 0.0536], ["O", 0.3876, 0.4941, 0.4293], ["Al", 0.674, 0.2027, 0.6707], ["Al", 0.929, 0.1097, 0.5385], ["O", 0.8145, 0.7482, 0.8172], ["O", 0.3797, 0.2998, 0.5899], ["Al", 0.3613, 0.7588, 0.6908], ["Al", 0.8408, 0.5056, 0.1176], ["O", 0.0786, 0.8472, 0.4851], ["Al", 0.8473, 0.9706, 0.263], ["Al", 0.171, 0.7308, 0.4656], ["La", 0.7265, 0.4306, 0.4061], ["O", 0.9018, 0.8201, 0.2968], ["O", 0.4821, 0.1109, 0.4393], ["O", 0.7978, 0.1285, 0.6188], ["O", 0.0834, 0.9428, 0.2243], ["Al", 0.8068, 0.6017, 0.8667], ["O", 0.5688, 0.8475, 0.2152], ["O", 0.0348, 0.0771, 0.9921], ["Al", 0.5924, 0.3466, 0.1584], ["Al", 0.0247, 0.1273, 0.8352], ["O", 0.1453, 0.9181, 0.7492], ["O", 0.3037, 0.0541, 0.5848], ["O", 0.4357, 0.0291, 0.2301], ["O", 0.4044, 0.0359, 0.8558], ["Al", 0.3026, 0.1399, 0.9012], ["Al", 0.0384, 0.5331, 0.2727], ["O", 0.3269, 0.7189, 0.0906], ["Al", 0.3166, 0.3566, 0.464], ["Al", 0.8888, 0.0639, 0.0299], ["O", 0.1077, 0.6338, 0.1742], ["O", 0.4479, 0.3772, 0.1278], ["O", 0.9168, 0.0055, 0.4142], ["O", 0.539, 0.1189, 0.6637], ["La", 0.6754, 0.7461, 0.6575], ["O", 0.7267, 0.4155, 0.1552], ["La", 0.6931, 0.8319, 0.9857], ["O", 0.5981, 0.5451, 0.5655], ["Al", 0.423, 0.1573, 0.5781], ["Al", 0.5708, 0.7123, 0.2854], ["O", 0.1083, 0.1826, 0.2037], ["La", 0.3169, 0.437, 0.7614], ["O", 0.3402, 0.2896, 0.922], ["O", 0.8513, 0.9202, 0.0959], ["O", 0.0553, 0.3848, 0.303], ["Al", 0.7586, 0.1763, 0.2195], ["O", 0.411, 0.5147, 0.95], ["Al", 0.0525, 0.3624, 0.4703], ["Al", 0.4686, 0.5914, 0.5177], ["O", 0.9822, 0.2671, 0.8528], ["Al", 0.9704, 0.5847, 0.5356], ["O", 0.4988, 0.7207, 0.4327], ["Al", 0.6522, 0.1564, 0.9718], ["O", 0.1838, 0.3838, 0.5274], ["O", 0.5985, 0.2, 0.2244], ["O", 0.7117, 0.0291, 0.2755], ["O", 0.5874, 0.2885, 0.996], ["Al", 0.9809, 0.2293, 0.2842], ["O", 0.8036, 0.9045, 0.6362], ["O", 0.3116, 0.7828, 0.8391], ["Al", 0.6148, 0.4542, 0.6954], ["O", 0.5588, 0.4122, 0.3125], ["O", 0.2875, 0.5095, 0.2279], ["O", 0.8315, 0.2786, 0.3138], ["O", 0.5941, 0.0188, 0.0373], ["La", 0.3943, 0.8995, 0.437], ["O", 0.2734, 0.7709, 0.5696], ["O", 0.8106, 0.6273, 0.0279], ["Al", 0.5829, 0.0024, 0.2006], ["O", 0.26, 0.7584, 0.3341], ["O", 0.9049, 0.1081, 0.2016], ["Al", 0.4721, 0.3726, 0.951], ["O", 0.0033, 0.2157, 0.4486], ["O", 0.8539, 0.6689, 0.5102], ["O", 0.6927, 0.5589, 0.7805], ["Al", 0.8358, 0.6909, 0.3533], ["O", 0.065, 0.7304, 0.879], ["La", 0.9686, 0.8422, 0.6907], ["Al", 0.4568, 0.1724, 0.303], ["O", 0.6409, 0.9305, 0.7946]]}, "run_times": ["r²SCAN and HSE06 on the channel's crystal in our DFT code (8 atoms): 8 s on 16 vCPUs (Intel Xeon).", "melt and quench of the insulator on the channel with PET-MAD, 10 runs (290 atoms): 1,241 to 2,202 s each on 16 vCPUs (AMD EPYC).", "r²SCAN relaxation of the stack in our DFT code, 10 runs (386 atoms): 205 to 325 s each on 16 vCPUs (AMD EPYC, Intel Xeon).", "melt, quench and vibrations of the glass with PET-MAD, on its energy's gradient, 6 runs (115 atoms): 4,424 to 4,764 s each on 4 vCPUs (AMD EPYC).", "r²SCAN relaxation of the glass in our DFT code, 6 runs (115 atoms): 152 to 346 s each on 16 vCPUs (Intel Xeon).", "levels of the glass in our DFT code, once with HSE06 and twice with dielectric-dependent PBE0, 6 runs (115 atoms): 181 to 581 s each on 16 vCPUs (AMD EPYC, Intel Xeon)."]}